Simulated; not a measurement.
{"material": "Ga(010) on SiO₂(101) (α-cristobalite structure)", "family": "metal films on oxides and halides", "design": {"metal": "Ga(010)", "substrate": "cristobalite-SiO2(101)"}, "interface": "Ga(010) on SiO₂(101) (α-cristobalite structure)", "metal_structure": "α-gallium", "model": "A clean film on a clean face, at 0 K. It is strained to a common cell with at least six of its atoms to a layer, and never to a smaller one or a multiple of that, even where the two lattices match, so it usually meets the face at many different sites. The work of adhesion is the work to part them, or twice the metal's surface energy if that is less. The contact angle follows from it by the Young–Dupré equation.", "method": "r²SCAN+rVV10 with PAW, in the DFT code. The learned potential PET-MAD searched for the face's reconstruction and the film's placing, and DFT relaxed the lowest that it found, with the ceramic's lower half held and the film's outer layers rigid. There is no dipole correction. The search had left different reconstructions on the slab's top and its underside, and the film was laid on each. The first is the top's, and the second is the underside's, copied to the top. The work is counted from the more stable interface, which is the second, to the lower of the two bare slabs and of the two free films. The structures, the distances and the work before the sides relax are that interface's. The ceramic's surface energy is that of a slab with the lower of those two reconstructions on both sides, by r²SCAN+rVV10, with its own PAW datasets and a smooth cutoff centred on 540 eV. Each material's crystal, the ceramic's surface energy and the metal's were calculated once beforehand, and aren't among this design's timed runs. The crystals are from the DFT code, and a surface energy whose method isn't given above is from the DFT code.", "check_against_measurements": {"summary": "The work of adhesion was compared with published wetting, mostly read at second hand (Harding 1970, Ogino 1973, Li 1992, Gladkikh 2015, and others). Nearly all is of liquid drops, whose works were divided by 0.78, the median ratio of the liquids' measured tensions to the calculated surface energies. On 46 pairs, changes were 0.73 J/m² off, against 0.84 for predicting none, but changes of substrate alone were no better than predicting none, and Fe, Co and Ni on silica came out about 1 J/m² too low. So the least change is supported only for a change of metal. A single contact angle, fitted to all pairs, does better, at 0.60. Pairs that reacted in the laboratory were left out, though some are allowed here, such as Ti on MgO. The angle was not scored, and the height and the barrier are unchecked. Three pairs that were found later, on Y₂O₃ and BaTiO₃, were missed by 0.4 to 0.6 J/m², and leave those figures nearly as they are. Only 16 of the listed crystals were compared, so the rest are unchecked, as are films of Sb, Bi and compounds.", "properties": {"work of adhesion": {"bar": "missed, with an error in a change of 0.73 J/m² where at most 0.45 was allowed, and 73% of signs right where 80% were needed", "least_change_taken_as_resolved": "0.8 J/m²"}}, "failed": {"a work of adhesion's change between two substrates": "an error in a change of 0.68 J/m², against a bar of 0.45 and 0.60 for predicting no change"}}, "caution": "Some of these results are doubtful; see the notes after them.", "work_of_adhesion_J_per_m2": null, "work_to_part_J_per_m2": null, "work_to_part_before_sides_relax_J_per_m2": null, "work_to_part_by_PET_MAD_J_per_m2": null, "given_back_as_sides_relax_J_per_m2": null, "contact_angle_degrees": null, "metal_surface_energy_J_per_m2": 1.32, "ceramic_surface_energy_mean_of_both_faces_J_per_m2": 0.78, "first_layer_above_highest_ceramic_atom_angstrom": null, "first_layer_to_nearest_ceramic_atom": null, "in_the_top_angstrom_of_a_cell_of_the_bare_face": "1 O, for the reconstruction under the film", "area_angstrom2": 81.6, "film_principal_strains": [0.0768, -0.0538], "angle_as_laid_between_film_shortest_in_plane_bond_and_face_shortest_repeat_degrees": 7.2, "k_mesh": [3, 3, 1], "electron_barrier_with_HSE06_edges_eV": null, "ceramic_HSE06_gap_on_its_mesh_eV": 7.63, "barrier_range_over_the_middle_atoms_eV": null, "barrier_definition": "The bulk's HSE06 conduction edge, lined up on the electrostatic potential at the slab's middle atoms, less the slab's r²SCAN+rVV10 Fermi level. The range is the span of those atoms' line-ups. That span is between single sites of a thin, relaxed slab, and isn't the mean's error. In 173 test designs the innermost atoms alone moved the mean by at most about 0.25 eV.", "crystals": ["SiO₂ is indexed in P41212, with a = 4.897 Å, c = 6.746 Å, as DFT relaxed it. It started from the Crystallography Open Database's entry 9009686, which PET-MAD relaxed first.", "Ga is indexed in Cmce, with a = 4.461 Å, b = 7.564 Å, c = 4.491 Å, as DFT relaxed it."], "structure_relaxed_by_PET_MAD": {"cell_angstrom": [[-8.336, 4.897, 0.0], [-8.336, -4.897, 0.0], [0.0, 0.0, 37.759]], "elements": ["O", "O", "O", "O", "Si", "Si", "O", "O", "Si", "Si", "O", "O", "O", "O", "Si", "Si", "O", "O", "Si", "Si", "O", "O", "O", "O", "O", "O", "O", "O", "Si", "Si", "O", "O", "Si", "Si", "O", "O", "O", "O", "Si", "Si", "O", "O", "Si", "Si", "O", "O", "O", "O", "O", "O", "O", "O", "Si", "Si", "O", "O", "Si", "Si", "O", "O", "O", "O", "Si", "Si", "O", "O", "Si", "Si", "O", "O", "O", "O", "O", "O", "O", "O", "Si", "Si", "O", "O", "Si", "Si", "O", "O", "O", "O", "Si", "Si", "O", "O", "Si", "Si", "O", "O", "O", "O", "Ga", "Ga", "Ga", "Ga", "Ga", "Ga", "Ga", "Ga", "Ga", "Ga", "Ga", "Ga", "Ga", "Ga", "Ga", "Ga", "Ga", "Ga", "Ga", "Ga", "Ga", "Ga", "Ga", "Ga", "Ga", "Ga", "Ga", "Ga", "Ga", "Ga", "Ga", "Ga", "Ga", "Ga", "Ga", "Ga", "Ga", "Ga", "Ga", "Ga", "Ga", "Ga", "Ga", "Ga", "Ga", "Ga", "Ga", "Ga"], "positions_angstrom": [[-5.527, 2.805, 5.5], [-5.527, -2.092, 5.5], [-7.74, -3.398, 6.55], [-7.74, 1.498, 6.55], [-8.752, -3.938, 7.697], [-8.752, 0.959, 7.697], [-9.18, -0.573, 7.425], [-9.18, 4.324, 7.425], [-13.265, -1.136, 6.72], [-4.929, -1.136, 6.72], [-5.401, 0.38, 6.678], [-13.737, 0.38, 6.678], [-5.673, 2.808, 7.857], [-5.673, -2.089, 7.857], [-6.161, 1.785, 6.639], [-6.161, -3.112, 6.639], [-10.084, -3.034, 7.692], [-10.084, 1.863, 7.692], [-10.458, -1.474, 7.845], [-10.458, 3.423, 7.845], [-11.669, -1.141, 6.838], [-3.333, -1.141, 6.838], [-7.99, 1.087, 9.103], [-7.99, -3.81, 9.103], [-10.878, -1.165, 9.364], [-2.543, -1.165, 9.364], [-5.753, 1.016, 10.438], [-14.089, 1.016, 10.438], [-7.338, 0.741, 10.53], [-7.338, -4.156, 10.53], [-7.6, 4.087, 10.88], [-7.6, -0.81, 10.88], [-11.242, -1.03, 10.928], [-2.906, -1.03, 10.928], [-3.278, 0.513, 11.217], [-11.613, 0.513, 11.217], [-12.52, -1.937, 11.312], [-4.184, -1.937, 11.312], [-4.594, 1.408, 11.488], [-12.93, 1.408, 11.488], [-8.035, 1.65, 11.67], [-8.035, -3.246, 11.67], [-8.396, -1.706, 11.965], [-8.396, 3.191, 11.965], [-9.984, -1.459, 11.833], [-9.984, 3.438, 11.833], [-5.13, 1.162, 13.0], [-13.455, 1.145, 13.003], [-7.964, 3.58, 13.474], [-7.954, -1.323, 13.472], [-3.068, 1.09, 14.645], [-11.384, 0.991, 14.639], [-4.645, 0.798, 14.482], [-12.975, 0.77, 14.486], [-13.324, -0.772, 14.823], [-4.932, -0.762, 14.791], [-8.45, -1.021, 14.971], [-8.498, 3.866, 14.963], [-8.897, -4.377, 15.163], [-8.852, 0.532, 15.156], [-9.745, -1.904, 15.371], [-9.798, 2.972, 15.324], [-10.146, -3.45, 15.574], [-10.138, 1.414, 15.556], [-5.468, 1.664, 15.578], [-13.75, 1.678, 15.581], [-5.733, 3.215, 15.924], [-5.664, -1.663, 15.908], [-7.31, 3.51, 15.998], [-7.241, -1.371, 15.982], [-2.185, 1.249, 17.142], [-10.488, 1.225, 17.13], [-13.482, -1.356, 17.399], [-5.032, -1.32, 17.357], [-9.782, -3.551, 19.689], [-9.766, 1.226, 19.684], [-2.634, 0.97, 18.647], [-10.96, 0.935, 18.628], [-11.374, -0.61, 18.819], [-2.98, -0.589, 18.864], [-15.296, -0.734, 19.818], [-6.917, -0.727, 19.935], [-7.502, 0.158, 18.661], [-15.746, 0.432, 18.742], [-7.706, 2.77, 19.609], [-7.673, -2.126, 20.197], [-8.168, 1.241, 19.722], [-8.206, -3.593, 19.892], [-3.933, 1.853, 19.051], [-12.224, 1.863, 19.033], [-12.702, -1.512, 18.784], [-4.308, -1.499, 18.768], [-13.722, -0.995, 19.96], [-5.344, -1.014, 19.927], [-7.47, 0.422, 20.999], [-16.005, 0.188, 21.058], [-13.184, 1.502, 22.802], [-17.788, 4.077, 23.613], [-19.743, 0.262, 22.755], [-15.771, -2.189, 23.856], [-15.707, 0.391, 23.314], [-20.02, 2.958, 22.768], [-21.941, -0.866, 23.675], [-18.142, -3.107, 22.897], [-11.444, 0.339, 24.73], [-15.615, 2.606, 24.62], [-17.782, -0.81, 24.706], [-21.533, 1.566, 24.608], [-13.681, -0.768, 24.614], [-18.209, 1.684, 24.57], [-19.941, -2.051, 24.74], [-24.093, 0.363, 24.729], [-14.499, -0.358, 27.052], [-18.666, 2.091, 27.052], [-20.75, -1.582, 27.052], [-24.918, 0.867, 27.052], [-14.832, 2.287, 27.052], [-19.0, 4.735, 27.052], [-21.084, 1.062, 27.052], [-16.916, -1.386, 27.052], [-20.75, 3.315, 28.477], [-16.583, 0.867, 28.477], [-18.666, -2.806, 28.477], [-22.834, -0.358, 28.477], [-12.748, 1.062, 28.477], [-16.916, 3.511, 28.477], [-19.0, -0.162, 28.477], [-23.168, 2.287, 28.477], [-13.457, 1.479, 30.834], [-17.625, 3.927, 30.834], [-19.708, 0.255, 30.834], [-15.541, -2.194, 30.834], [-15.874, 0.45, 30.834], [-20.042, 2.899, 30.834], [-22.126, -0.774, 30.834], [-17.958, -3.222, 30.834], [-11.373, 0.255, 32.258], [-15.541, 2.703, 32.258], [-17.625, -0.97, 32.258], [-21.792, 1.479, 32.258], [-13.79, -0.774, 32.258], [-17.958, 1.675, 32.258], [-20.042, -1.998, 32.258], [-24.21, 0.45, 32.258]]}, "structure_relaxed_by_DFT": {"cell_angstrom": [[-8.336, 4.897, 0.0], [-8.336, -4.897, 0.0], [0.0, 0.0, 37.759]], "elements": ["O", "O", "O", "O", "Si", "Si", "O", "O", "Si", "Si", "O", "O", "O", "O", "Si", "Si", "O", "O", "Si", "Si", "O", "O", "O", "O", "O", "O", "O", "O", "Si", "Si", "O", "O", "Si", "Si", "O", "O", "O", "O", "Si", "Si", "O", "O", "Si", "Si", "O", "O", "O", "O", "O", "O", "O", "O", "Si", "Si", "O", "O", "Si", "Si", "O", "O", "O", "O", "Si", "Si", "O", "O", "Si", "Si", "O", "O", "O", "O", "O", "O", "O", "O", "Si", "Si", "O", "O", "Si", "Si", "O", "O", "O", "O", "Si", "Si", "O", "O", "Si", "Si", "O", "O", "O", "O", "Ga", "Ga", "Ga", "Ga", "Ga", "Ga", "Ga", "Ga", "Ga", "Ga", "Ga", "Ga", "Ga", "Ga", "Ga", "Ga", "Ga", "Ga", "Ga", "Ga", "Ga", "Ga", "Ga", "Ga", "Ga", "Ga", "Ga", "Ga", "Ga", "Ga", "Ga", "Ga", "Ga", "Ga", "Ga", "Ga", "Ga", "Ga", "Ga", "Ga", "Ga", "Ga", "Ga", "Ga", "Ga", "Ga", "Ga", "Ga"], "positions_angstrom": [[-5.527, 2.805, 5.5], [-5.527, -2.092, 5.5], [-7.74, -3.398, 6.55], [-7.74, 1.498, 6.55], [-8.752, -3.938, 7.697], [-8.752, 0.959, 7.697], [-9.18, -0.573, 7.425], [-9.18, 4.324, 7.425], [-13.265, -1.136, 6.72], [-4.929, -1.136, 6.72], [-5.401, 0.38, 6.678], [-13.737, 0.38, 6.678], [-5.673, 2.808, 7.857], [-5.673, -2.089, 7.857], [-6.161, 1.785, 6.639], [-6.161, -3.112, 6.639], [-10.084, -3.034, 7.692], [-10.084, 1.863, 7.692], [-10.458, -1.474, 7.845], [-10.458, 3.423, 7.845], [-11.669, -1.141, 6.838], [-3.333, -1.141, 6.838], [-7.99, 1.087, 9.103], [-7.99, -3.81, 9.103], [-10.878, -1.165, 9.364], [-2.543, -1.165, 9.364], [-5.753, 1.016, 10.438], [-14.089, 1.016, 10.438], [-7.338, 0.741, 10.53], [-7.338, -4.156, 10.53], [-7.6, 4.087, 10.88], [-7.6, -0.81, 10.88], [-11.242, -1.03, 10.928], [-2.906, -1.03, 10.928], [-3.278, 0.513, 11.217], [-11.613, 0.513, 11.217], [-12.52, -1.937, 11.312], [-4.184, -1.937, 11.312], [-4.594, 1.408, 11.488], [-12.93, 1.408, 11.488], [-8.035, 1.65, 11.67], [-8.035, -3.246, 11.67], [-8.396, -1.706, 11.965], [-8.396, 3.191, 11.965], [-9.984, -1.459, 11.833], [-9.984, 3.438, 11.833], [-5.156, 1.153, 12.982], [-13.478, 1.143, 12.986], [-7.952, 3.579, 13.462], [-7.946, -1.322, 13.461], [-3.057, 1.06, 14.548], [-11.369, 0.982, 14.547], [-4.644, 0.776, 14.462], [-12.966, 0.753, 14.464], [-13.316, -0.792, 14.77], [-4.948, -0.782, 14.755], [-8.452, -1.045, 14.969], [-8.486, 3.851, 14.962], [-8.897, -4.395, 15.144], [-8.854, 0.508, 15.149], [-9.756, -1.931, 15.326], [-9.786, 2.948, 15.296], [-10.167, -3.478, 15.531], [-10.151, 1.392, 15.522], [-5.439, 1.652, 15.563], [-13.721, 1.658, 15.565], [-5.703, 3.207, 15.908], [-5.656, -1.684, 15.899], [-7.287, 3.49, 15.975], [-7.241, -1.417, 15.962], [-2.278, 1.21, 17.061], [-10.579, 1.191, 17.06], [-13.42, -1.338, 17.346], [-5.009, -1.324, 17.322], [-9.759, -3.507, 19.55], [-9.744, 1.284, 19.569], [-2.652, 0.961, 18.605], [-10.976, 0.931, 18.597], [-11.351, -0.622, 18.804], [-2.974, -0.603, 18.827], [-15.307, -0.717, 19.709], [-6.936, -0.727, 19.901], [-7.52, 0.113, 18.588], [-15.708, 0.482, 18.632], [-7.649, 2.764, 19.374], [-7.67, -2.131, 20.168], [-8.144, 1.261, 19.612], [-8.19, -3.6, 19.824], [-3.953, 1.84, 18.999], [-12.243, 1.852, 18.999], [-12.69, -1.511, 18.771], [-4.31, -1.503, 18.757], [-13.732, -0.976, 19.896], [-5.357, -0.996, 19.88], [-7.464, 0.475, 20.911], [-16.067, 0.13, 20.929], [-13.349, 1.503, 22.774], [-17.813, 4.045, 23.669], [-19.741, 0.24, 22.651], [-15.734, -2.149, 23.771], [-15.682, 0.43, 23.597], [-19.99, 2.908, 22.644], [-21.964, -0.839, 23.704], [-18.049, -3.136, 22.877], [-11.472, 0.36, 24.691], [-15.656, 2.718, 24.657], [-17.774, -0.793, 24.67], [-21.424, 1.53, 24.578], [-13.629, -0.869, 24.634], [-18.322, 1.678, 24.584], [-19.946, -2.03, 24.689], [-24.125, 0.431, 24.668], [-14.494, -0.352, 27.052], [-18.662, 2.096, 27.052], [-20.746, -1.576, 27.052], [-24.914, 0.872, 27.052], [-14.828, 2.292, 27.052], [-18.996, 4.74, 27.052], [-21.08, 1.068, 27.052], [-16.912, -1.381, 27.052], [-20.746, 3.32, 28.477], [-16.578, 0.872, 28.477], [-18.662, -2.801, 28.477], [-22.83, -0.352, 28.477], [-12.744, 1.068, 28.477], [-16.912, 3.516, 28.477], [-18.996, -0.156, 28.477], [-23.164, 2.292, 28.477], [-13.453, 1.484, 30.834], [-17.62, 3.932, 30.834], [-19.704, 0.26, 30.834], [-15.536, -2.189, 30.834], [-15.87, 0.456, 30.834], [-20.038, 2.904, 30.834], [-22.122, -0.769, 30.834], [-17.954, -3.217, 30.834], [-11.369, 0.26, 32.259], [-15.536, 2.708, 32.259], [-17.62, -0.964, 32.259], [-21.788, 1.484, 32.259], [-13.786, -0.769, 32.259], [-17.954, 1.68, 32.259], [-20.038, -1.993, 32.259], [-24.206, 0.456, 32.259]]}, "notes_on_the_results": {"warnings": ["To fit the cell, the film is strained by over 7% in one direction, far more than a thick film would hold.", "The face's reconstructions come from short searches, so the film or the bare face may prefer yet another.", "Ga(010) is a costly face of α-Ga (1.32 J/m², against 0.75 for (100) by the same method), so it overstates how strongly gallium can hold."], "why_null": "Values of work_of_adhesion_J_per_m2, work_to_part_J_per_m2, work_to_part_before_sides_relax_J_per_m2, work_to_part_by_PET_MAD_J_per_m2, given_back_as_sides_relax_J_per_m2, contact_angle_degrees, first_layer_above_highest_ceramic_atom_angstrom, first_layer_to_nearest_ceramic_atom, electron_barrier_with_HSE06_edges_eV and barrier_range_over_the_middle_atoms_eV that aren't known to be sound are left out."}, "run_times": ["search of a film's placings with PET-MAD (144 atoms): 164 s on 16 vCPUs (AMD EPYC).", "r²SCAN+rVV10 relaxation of a slab, 5 runs (48 to 144 atoms): 36 to 176 s each on 16 vCPUs (AMD EPYC).", "r²SCAN+rVV10 single point of a bare slab, 2 runs (96 atoms): 57 to 98 s each on 16 vCPUs (Intel Xeon).", "r²SCAN+rVV10 single point of a bare film in the DFT code, 2 runs (48 atoms): 51 to 97 s each on 16 vCPUs (Intel Xeon).", "r²SCAN+rVV10 single point of a joined cell, 2 runs (144 atoms): 80 to 135 s each on 16 vCPUs (Intel Xeon).", "r²SCAN+rVV10 single point of a crystal (12 atoms): 40 s on 16 vCPUs (Intel Xeon).", "HSE06 single point of a crystal (12 atoms): 16 s on 16 vCPUs (Intel Xeon).", "search of a film's placings with PET-MAD (144 atoms): 129 s on 16 vCPUs (AMD EPYC).", "r²SCAN+rVV10 relaxation of a joined cell (144 atoms): 641 s on 16 vCPUs (Intel Xeon).", "r²SCAN+rVV10 relaxation of a bare slab, 2 runs (96 atoms): 165 to 171 s each on 16 vCPUs (Intel Xeon).", "r²SCAN+rVV10 relaxation of a bare film in the DFT code, 2 runs (48 atoms): 111 to 162 s each on 16 vCPUs (AMD EPYC, Intel Xeon)."]}